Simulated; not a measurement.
{"formula": "SiC", "crystal": "3C-SiC", "space_group": "F-43m", "property": "how much a point defect lowers the lattice thermal conductivity", "of": {"defect": "Mn between the atoms", "charge": 2, "unpaired_electrons": 5, "masses_amu": {"Mn": 54.9}, "1e20_per_cm3_as_percent_of_the_atoms": 0.1}, "series": ["Defects between the atoms in 3C-SiC, at a charge of +2, as scatterers of heat", "Mn between the atoms in 3C-SiC, at each charge, as a scatterer of heat", "Mn between the atoms in different crystals, at a charge of +2, as a scatterer of heat"], "method": {"programs": "VASP 6.6.1 for the forces, phono3py 4.13 for three-phonon scattering and the Boltzmann equation, FourPhonon 1.3 for four-phonon scattering, and our own scripts for the sum over the three lowest branches, isotope scattering (by Tamura's formula), relaxations, force constants and T-matrix", "steps": ["The defect's spin and starting structure were taken from a separate search of ours in VASP, among several structures.", "It was relaxed in r²SCAN in supercells of 64 and 216 sites, and from r²SCAN's structure in HSE06 and in PBEsol in 64, each at that method's own lattice constants, in a uniform background charge, with its spin held. Since one k-point can distort a defect in the small supercell, r²SCAN relaxed it there with 4 symmetric ones, and the force that one alone then leaves was taken out of the other two methods' relaxations. Its distances and stretching constants are given for the large supercell in r²SCAN, and for the small one in the other two. ", "In each of those, force constants were calculated for the guest and its first neighbours, and for any far-moved or spin-bearing atoms and their neighbours, by moves of ±0.02 Å, with symmetry used for equivalent atoms. HSE06 and PBEsol take the change from the small supercell to the large one from r²SCAN. Further out, to about 8 Å, the change in the force constants comes from the defect's strain and the pure crystal's third-order constants.", "Each phonon's rate of scattering is the T-matrix's, which holds to all orders for one defect in an endless crystal (after Mingo and others, 2010). It's averaged over the defect's orientations, multiplied by the concentration, and added to the phonon's other rates. A rate that is given for a frequency is a weighted mean over the phonons within about 12% of it, each scaled to it as the fourth power (or within about 20% and as the square, for the pure crystal's). So near a sharp resonance it can be far from the rate at that very frequency. Mass and bonds interfere, so their separate parts don't add up to the whole. A resonance here is a frequency at which one scattering channel's phase shift rises through an odd multiple of π/2, where that channel scatters as strongly as it can. It may be sharp or very broad, and is counted only if the shift goes on by at least 0.1π before it falls back. The shifts are found with the crystal's spectrum smoothed over about 0.2% of its highest frequency, so a resonance that needs a sharper feature of that spectrum, such as a flat band's edge, isn't counted. In 200 tests on coarser grids of frequencies and wavevectors, 96% gave the same result within 3%. In the others the lowest resonance moved by up to 60%, or was found on only one grid.", "The pure crystal was relaxed in each method, at 0 K and with no thermal expansion. HSE06's was relaxed in r²SCAN with the hybrid's change in the forces and stress added, as found in a supercell of 64 atoms.", "Its harmonic force constants come from moving each atom by ±0.02 Å, in r²SCAN in a supercell of 216 atoms. HSE06's and PBEsol's are those, plus the method's own difference from r²SCAN in 64 atoms. Each supercell has one k-point, away from Γ, and a cutoff of 420 eV. The dipoles' long-range part has VASP's Born charges in PBEsol, and the electronic permittivity in r²SCAN from our DFT code. It's multiplied by 1.02 in HSE06 and 0.92 in PBEsol, as fitted to their distant force constants.", "Its third- and fourth-order constants were fitted to the forces in small, randomly shaken supercells, in r²SCAN and in PBEsol. HSE06 has no fit of its own. It takes r²SCAN's, with the third order multiplied by 1.02, the ratio of the two methods' cubic forces in one shaken supercell.", "The conductivity is the lattice's alone, with three-phonon, four-phonon and natural isotope scattering, and is a mean over directions unless one is named. Relaxation times were summed over a mesh of 29,791 wavevectors, except in the three lowest branches, which our own script summed over 6,000 distinct ones that crowd towards Γ. There the three- and four-phonon rates are interpolated, with the three-phonon ones near Γ calculated on meshes two and four times as fine. For longer waves than were calculated, both are taken to fall as the square of the frequency. What the full solution of the Boltzmann equation adds to the relaxation times' result was taken from a mesh of 9,261 wavevectors, and the tunnelling between branches was added."], "known_error": "This method missed our pass mark against measurements at 300 K. For 11 impurities that give few free carriers, r²SCAN's added thermal resistivity is typically off by a factor of 1.6, either way, where the mark was 1.5. The worst three are off by 2.5 to 3, and the conductivity itself typically by 22%. Of 21 pairs of their samples that differ clearly, 15 are in the right order. A twelfth impurity gave no result. No interstitial is in that check. It's much worse for dopants that give free carriers. For five in Si, 3C-SiC and GaN, the measured added resistivity is typically four times r²SCAN's, and can be far more, probably because the carriers' own scattering is left out. So these values aren't those of a crystal with that many free carriers. The change in the force constants is cut off beyond the nearest atoms, in every method alike. Against r²SCAN's own forces for a frozen sound wave, on ten dopants, that put the bonds' part of the scattering off by about 10% in the middle of the acoustic band, and by a typical factor of 1.5 (2.7 at worst) at the lowest frequencies tested, either way. Against published calculations of 12 defects, r²SCAN's added resistivity is within 40% for nine. For three shallow dopants it's about two to four times smaller than theirs, which we haven't explained."}, "results": {"r²SCAN": {"mean_conductivity_at_300_K_without_free_carriers_W_per_m_K": {"pure": 477, "1e17 per cm³": 476, "1e18 per cm³": 462, "1e19 per cm³": 379, "1e20 per cm³": 200, "1e21 per cm³": 71.2}, "defects_per_cm3_that_lower_it_by": {"a tenth": 3.8e+18, "half": 6.1e+19}, "with_1e20_defects_per_cm3": {"fall_at_300_K_percent": 58, "added_thermal_resistivity_at_300_K_m_K_per_kW": 2.9, "conductivity_at_300_K_with_part_of_the_scattering_W_per_m_K": {"the change of the bonds alone, as if the guest had no mass": 289}, "other_conductivities_W_per_m_K": {"at 200 K": {"pure": 921, "with_defects": 296}, "at 400 K": {"pure": 317, "with_defects": 156}, "at 600 K": {"pure": 190, "with_defects": 111}, "with boundaries that limit free paths to 20 nm, at 300 K": {"pure": 37.9, "with_defects": 27.3}, "with boundaries that limit free paths to 100 nm, at 300 K": {"pure": 115, "with_defects": 56.2}, "with boundaries that limit free paths to 1000 nm, at 300 K": {"pure": 282, "with_defects": 98.3}}, "below_which_half_of_the_heat_is_carried_by_relaxation_times_at_300_K": {"frequency_THz": {"pure": 5.7}, "free_path_nm": {"pure": 470}}, "mean_scattering_rates_of_phonons_at_300_K_per_ns": {"2 THz": {"by_the_defects": 0.38, "by_their_bonds_alone": 0.081, "in_the_pure_crystal": 1.9}, "3 THz": {"by_the_defects": 2.5, "by_their_bonds_alone": 0.47, "in_the_pure_crystal": 9.2}, "4 THz": {"by_the_defects": 12, "by_their_bonds_alone": 1.7, "in_the_pure_crystal": 8.1}, "6 THz": {"by_the_defects": 210, "by_their_bonds_alone": 11, "in_the_pure_crystal": 25}, "8 THz": {"by_the_defects": 130, "by_their_bonds_alone": 66, "in_the_pure_crystal": 28}, "12 THz": {"by_the_defects": 130, "by_their_bonds_alone": 160, "in_the_pure_crystal": 100}}}, "lowest_resonance": {"frequency_THz": 6.7}, "the_guest's_neighbours": [{"to": "4 C", "distance_Å": 1.96, "stretching_constant_eV_per_Å2": 12.6}, {"to": "6 Si", "distance_Å": 2.34, "stretching_constant_eV_per_Å2": 7.6}], "principal_stiffnesses_against_moving_that_atom_alone_eV_per_Å2": {"Mn": [24.8, 24.8, 24.8]}}, "HSE06": {"mean_conductivity_at_300_K_without_free_carriers_W_per_m_K": {"pure": 517, "1e17 per cm³": 515, "1e18 per cm³": 500, "1e19 per cm³": 402, "1e20 per cm³": 206, "1e21 per cm³": 73.1}, "defects_per_cm3_that_lower_it_by": {"a tenth": 3.4e+18, "half": 5.3e+19}, "with_1e20_defects_per_cm3": {"fall_at_300_K_percent": 60, "added_thermal_resistivity_at_300_K_m_K_per_kW": 2.9, "conductivity_at_300_K_with_part_of_the_scattering_W_per_m_K": {"the change of the bonds alone, as if the guest had no mass": 303}, "other_conductivities_W_per_m_K": {"at 200 K": {"pure": 986, "with_defects": 304}, "at 400 K": {"pure": 344, "with_defects": 161}, "at 600 K": {"pure": 207, "with_defects": 116}, "with boundaries that limit free paths to 20 nm, at 300 K": {"pure": 39.1, "with_defects": 27.8}, "with boundaries that limit free paths to 100 nm, at 300 K": {"pure": 121, "with_defects": 57.3}, "with boundaries that limit free paths to 1000 nm, at 300 K": {"pure": 305, "with_defects": 101}}, "below_which_half_of_the_heat_is_carried_by_relaxation_times_at_300_K": {"frequency_THz": {"pure": 5.8}, "free_path_nm": {"pure": 510}}, "mean_scattering_rates_of_phonons_at_300_K_per_ns": {"2 THz": {"by_the_defects": 0.38, "by_their_bonds_alone": 0.078, "in_the_pure_crystal": 1.9}, "3 THz": {"by_the_defects": 2.5, "by_their_bonds_alone": 0.46, "in_the_pure_crystal": 8.5}, "4 THz": {"by_the_defects": 12, "by_their_bonds_alone": 1.7, "in_the_pure_crystal": 7.4}, "6 THz": {"by_the_defects": 190, "by_their_bonds_alone": 12, "in_the_pure_crystal": 22}, "8 THz": {"by_the_defects": 150, "by_their_bonds_alone": 72, "in_the_pure_crystal": 28}, "12 THz": {"by_the_defects": 140, "by_their_bonds_alone": 170, "in_the_pure_crystal": 91}}}, "lowest_resonance": {"frequency_THz": 6.8}, "the_guest's_neighbours": [{"to": "4 C", "distance_Å": 1.95, "stretching_constant_eV_per_Å2": 13.1}, {"to": "6 Si", "distance_Å": 2.34, "stretching_constant_eV_per_Å2": 8.3}], "principal_stiffnesses_against_moving_that_atom_alone_eV_per_Å2": {"Mn": [26.1, 26.1, 26.1]}}, "PBEsol": {"mean_conductivity_at_300_K_without_free_carriers_W_per_m_K": {"pure": 463, "1e17 per cm³": 461, "1e18 per cm³": 450, "1e19 per cm³": 371, "1e20 per cm³": 193, "1e21 per cm³": 68.8}, "defects_per_cm3_that_lower_it_by": {"a tenth": 4.1e+18, "half": 6e+19}, "with_1e20_defects_per_cm3": {"fall_at_300_K_percent": 58, "added_thermal_resistivity_at_300_K_m_K_per_kW": 3.0, "conductivity_at_300_K_with_part_of_the_scattering_W_per_m_K": {"the change of the bonds alone, as if the guest had no mass": 288}, "other_conductivities_W_per_m_K": {"at 200 K": {"pure": 892, "with_defects": 287}, "at 400 K": {"pure": 306, "with_defects": 149}, "at 600 K": {"pure": 182, "with_defects": 106}, "with boundaries that limit free paths to 20 nm, at 300 K": {"pure": 37.5, "with_defects": 27.2}, "with boundaries that limit free paths to 100 nm, at 300 K": {"pure": 113, "with_defects": 56.4}, "with boundaries that limit free paths to 1000 nm, at 300 K": {"pure": 279, "with_defects": 99.6}}, "below_which_half_of_the_heat_is_carried_by_relaxation_times_at_300_K": {"frequency_THz": {"pure": 5.5}, "free_path_nm": {"pure": 510}}, "mean_scattering_rates_of_phonons_at_300_K_per_ns": {"2 THz": {"by_the_defects": 0.42, "by_their_bonds_alone": 0.08, "in_the_pure_crystal": 2.6}, "3 THz": {"by_the_defects": 2.7, "by_their_bonds_alone": 0.47, "in_the_pure_crystal": 8.7}, "4 THz": {"by_the_defects": 12, "by_their_bonds_alone": 1.7, "in_the_pure_crystal": 7.2}, "6 THz": {"by_the_defects": 170, "by_their_bonds_alone": 11, "in_the_pure_crystal": 25}, "8 THz": {"by_the_defects": 140, "by_their_bonds_alone": 73, "in_the_pure_crystal": 32}, "12 THz": {"by_the_defects": 110, "by_their_bonds_alone": 160, "in_the_pure_crystal": 100}}}, "lowest_resonance": {"frequency_THz": 6.7}, "the_guest's_neighbours": [{"to": "4 C", "distance_Å": 1.95, "stretching_constant_eV_per_Å2": 12.2}, {"to": "6 Si", "distance_Å": 2.33, "stretching_constant_eV_per_Å2": 7.4}], "principal_stiffnesses_against_moving_that_atom_alone_eV_per_Å2": {"Mn": [24.1, 24.1, 24.1]}}}, "agreement": "At 300 K, 1e20 of these defects per cm³ lower the mean conductivity by 58% in r²SCAN, 60% in HSE06 and 58% in PBEsol. So the methods agree closely on the added resistivity, whose largest value is 1.04 times the smallest. The lowest resonance is at 6.7 THz in r²SCAN, 6.8 THz in HSE06 and 6.7 THz in PBEsol.", "structure": {"host": {"cell_in_Å": {"r²SCAN": {"a": 4.354}, "HSE06": {"a": 4.344}, "PBEsol": {"a": 4.358}}, "sites_in_r²SCAN": [["Si", "4a", 0.0, 0.0, 0.0], ["C", "4c", 0.25, 0.25, 0.25]], "starting_structure": "a measured one from the Crystallography Open Database"}, "the_guest's_place_in_r²SCAN_as_fractions_of_the_cell": [0.0, 0.0, 0.5], "nearby_atoms_in_r²SCAN_in_Å_from_the_guest_with_x_along_a_and_y_in_the_plane_of_a_and_b": [["Mn", 0.0, 0.0, 0.0], ["C", -1.13, 1.13, 1.13], ["C", 1.13, -1.13, 1.13], ["C", -1.13, -1.13, -1.13], ["C", 1.13, 1.13, -1.13], ["Si", 0.0, 0.0, 2.34], ["Si", -2.34, 0.0, 0.0], ["Si", 0.0, 2.34, 0.0], ["Si", 0.0, -2.34, 0.0], ["Si", 2.34, 0.0, 0.0], ["Si", 0.0, 0.0, -2.34]]}, "notes": {"on all the methods": ["These values are for this defect alone, spread at random, with no clusters or precipitates. The higher concentrations may be far more than the crystal can dissolve.", "A charged defect comes with free carriers or with other defects that balance its charge, and their own scattering is left out, as is any heat that carriers conduct. For a shallow dopant, the free carriers can scatter more than the dopant does.", "The charge's pull on the ions is included only within the supercell. In 16 tests in r²SCAN, carrying it on to 11 Å by Coulomb's law typically raised the added resistivity by about 10% (from −4 to +21%), so it's probably a little low here, unless other charges screen that pull. The rates at the lowest frequencies typically rose by half, and at most nearly threefold, while some others fell. In 56 more tests it moved the lowest resonance by over 10% in about a tenth, and at most by a factor of two.", "Scattering by the defect's spin, or by its hopping between equivalent distortions, is left out.", "Spin–orbit coupling is left out.", "In r²SCAN, the added resistivity at 1e20 per cm³ changes by 5.4% without the finest mesh of wavevectors, by relaxation times.", "The pure crystal's own force constants and scattering rates were calculated once beforehand, in 93 core-hours, which the runs below leave out.", "VASP prints its BRMIX warning once in a charged cell's first, rough run, since that starts from neutral atoms' density. That one is harmless."]}, "run_times": ["r²SCAN relaxation in VASP, 2 runs (65 to 217 atoms): 936 to 4,389 s each on 32 vCPUs (AMD EPYC).", "r²SCAN relaxation in VASP (65 atoms): 329 s on 16 vCPUs (AMD EPYC).", "r²SCAN force constants in VASP (65 atoms): 1,137 s on 16 vCPUs (AMD EPYC).", "the change in the force constants, and the supercell's stability, 4 runs: 2 s each on 4 vCPUs (AMD EPYC).", "r²SCAN force constants in VASP, 3 runs (217 atoms): 1,897 to 2,888 s each on 32 vCPUs (AMD EPYC, Intel Xeon).", "the T-matrix, and the Boltzmann equation in phono3py, 3 runs: 305 to 422 s each on 16 vCPUs (AMD EPYC, Intel Xeon).", "the scattering's phase shifts, for any resonances, 3 runs: 52 to 80 s each on 16 vCPUs (AMD EPYC, Intel Xeon).", "HSE06 relaxation in VASP (65 atoms): 451 s on 16 vCPUs (AMD EPYC).", "HSE06 single point, with the orbitals' phases, in VASP (65 atoms): 489 s on 16 vCPUs (AMD EPYC).", "HSE06 force constants in VASP (65 atoms): 1,340 s on 16 vCPUs (Intel Xeon).", "PBEsol relaxation in VASP (65 atoms): 109 s on 16 vCPUs (AMD EPYC).", "PBEsol force constants in VASP (65 atoms): 597 s on 16 vCPUs (AMD EPYC)."]}